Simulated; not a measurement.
{"formula": "CuSe2Br", "space_group": "P2_1/c", "property": "lattice thermal conductivity", "of": {"temperature_K": 600}, "method": {"name": "the phonons' Boltzmann equation with three-phonon, four-phonon and isotope scattering, and wave-like tunnelling between branches, on forces from r²SCAN+rVV10", "program": "The DFT code, phono3py 4.13 and FourPhonon 1.3, with our own scripts for the force constants", "known_error": "In our tests near 300 K, some in PBEsol, crystals that were too anharmonic for this method or had imaginary modes came out at 0.3 to 4 times the measured value."}, "notes": ["The crystal is taken as perfectly ordered, and any mixing of its elements on one kind of site, as in a solid solution, would usually lower the conductivity, and greatly if their masses differ widely.", "An element's sites are numbered in the order in which the structure lists them.", "Wavevectors q are in the reciprocal axes of the conventional cell.", "The remaining notes are on the crystal's structure and ground state.", "r²SCAN+rVV10 puts Cu's and Ag's filled d levels too high, so such a compound's gap is typically 0.6 to 1.1 eV too narrow, and can close."], "caution": "Some of these results are doubtful; see the notes after them.", "values": {"conductivity_W_per_m_K": null}, "structure": {"cell": {"a": 7.853, "b": 4.807, "c": 11.84, "beta": 116.46}, "sites": [["Cu", "4e", 0.1847, 0.1648, 0.2478], ["Se", "4e", 0.3002, -0.0008, 0.6543], ["Se", "4e", 0.4233, 0.6733, 0.8414], ["Br", "4e", 0.0999, 0.0855, 0.8928]], "relaxed_in": "r²SCAN+rVV10", "starting_structure": "a calculated one from the Materials Project"}, "ground_state": {"method": "r²SCAN+rVV10", "program": "dft", "energy_above_hull_meV_per_atom": 0, "magnetic_order": "none"}, "notes_on_the_results": {"notes": ["The conductivity isn't settled, since in displacements as large as thermal motion's at 600 K the cubic forces are 32.0% of the harmonic ones, and we trust force constants of the lattice at rest only up to 30%. Its phonons' widths are on average 7.4% of their frequencies. The fitted force constants give no imaginary phonon.", "Much of the heat would pass by tunnelling between modes, which this method overestimates in a crystal of weakly bound layers, chains or molecules. The solution itself came to 0.55 W/(m K), as a mean over directions. That and the figures below may be far off, and count as no values. In our tests, crystals that were too anharmonic mostly came out at 0.4 to 0.9 times their measured conductivities, but CuI at 4 times. The force constants were fitted to the forces in 86 randomly displaced supercells, with Born charges found by perturbation theory with r²SCAN.", "By direction, the solution came to 0.78 W/(m K) along a, 0.59 along b and 0.37 along c, and its principal values are 0.26, 0.59 and 0.78. The lowest lies along the normal to a and b. The lowest isn't settled, since much of it is tunnelling between modes, which this method overestimates across weakly bound layers or chains.", "The heat capacity is 1.64 MJ/(m³ K). In displacements as large as classical thermal motion's, the cubic forces are 32% of the harmonic ones. The strongest bonds set that figure, which says little of a loosely held atom. Over all the modes, most of which carry little heat, the phonons' widths are on average 7.4% of their frequencies, and would be 2.9% without four-phonon scattering. Four-phonon collisions make 23% of the scattering of those that carry the heat.", "Half of the heat is carried by phonons below 28 cm⁻¹, and nine tenths below 60, in a spectrum that reaches 278 and whose widest gap runs from 209 to 256. Half is carried by free paths of over 7.9 nm, in modes that hold 1.1% of the heat capacity. Half is carried by phonons that are faster than 1.4 km/s, and half by those that live longer than 5.4 ps. These medians follow whichever modes still carry the heat, so more scattering can raise them.", "By frequency, in steps of 10 cm⁻¹ from zero, the shares of the heat are 6, 24, 28, 18, 11, 3, 2, 2, 1 and 1%, with 4% above 100. By branch, counted from the lowest at each wavevector, the first 6 carry 23, 24, 23, 6, 8 and 3%, and the other 42 together 14%.", "These are the 8 modes with the largest shares of the heat on this mesh of 455 wavevectors, each with its number of equivalent wavevectors, its frequency, speed and lifetime, and their joint share: branch 3 at q = (1/7, 0, 0), ×2, 22 cm⁻¹, 3.3 km/s, 16 ps, 3.6%; branch 3 at q = (1/7, 0, −1/5), ×2, 23 cm⁻¹, 3.4 km/s, 14 ps, 3.3%; branch 3 at q = (1/7, 1/13, 0), ×4, 28 cm⁻¹, 2.8 km/s, 7.6 ps, 1.9%; branch 2 at q = (0, 0, 1/5), ×2, 8 cm⁻¹, 1.2 km/s, 60 ps, 1.9%; branch 2 at q = (0, 1/13, 1/5), ×4, 14 cm⁻¹, 1.9 km/s, 15 ps, 1.8%; branch 3 at q = (1/7, 1/13, −1/5), ×4, 28 cm⁻¹, 3.0 km/s, 5.8 ps, 1.7%; branch 3 at q = (0, 0, 1/5), ×2, 14 cm⁻¹, 2.1 km/s, 20 ps, 1.7%; branch 3 at q = (0, 1/13, 0), ×2, 13 cm⁻¹, 2.4 km/s, 17 ps, 1.6%. The modes nearest Γ also stand for the longer waves that the mesh misses, so their shares, and those of the lowest frequencies, depend on the mesh. The four-phonon rates are sampled at random, so the lifetime and share of a mode that is scattered mostly that way can be far off.", "It would be 30% higher without four-phonon scattering, the same with one isotope of each element, and the same by relaxation times. Tunnelling between modes gives 22% of it, or 0.12 W/(m K), which is left out of the shares of the heat above. Our own correction for the longest sound waves, which phono3py's mesh samples poorly, gives 10% of the conductivity. In grains of 100 nm, whose walls scatter every phonon, it is 0.49 W/(m K), or 89% as much. That includes 0.12 W/(m K) of tunnelling, which was calculated again with the walls' scattering added to the modes' widths. Of the heat in those grains, tunnelling aside, half is carried below 29 cm⁻¹ and nine tenths below 66, and the lowest three branches carry 65%. Tunnelling isn't calculated again for the mean values without four-phonon scattering and with one isotope of each element, but is held at 0.12 W/(m K).", "By the fitted force constants, the lowest optical mode at Γ is 26 cm⁻¹, moving the atoms mostly along b, with 55% of its kinetic energy on Se (33% on Se2 and 22% on Se1), 24% on Cu and 21% on Br; and the lowest mode of the waves that double the cell, at q = (0, 0, 1/2), is 15 cm⁻¹, with 54% of its kinetic energy on Se (28% on Se2 and 26% on Se1), 23% on Br and 23% on Cu. Under 40 cm⁻¹ the fit can be off by tens of cm⁻¹, and can hide a weak instability. A mode can be low because its atoms are heavy, so these shares needn't show which atom is held most loosely.", "At 600 K its phonons are strongly damped. Heat then also shifts their frequencies, which is left out, and can change the value by a third or more.", "A separate calculation of its harmonic spectrum, by frozen waves, found no imaginary mode at its own wavevectors."]}, "run_times": {"this_property": ["Drawing of randomly displaced supercells: 1 s on 4 vCPUs (Intel Xeon).", "r²SCAN+rVV10 single point, 90 runs: from 9 s (48 atoms, 8 k-points) to 1.7 min (80 atoms, 2×2×2 k-mesh) on 16 vCPUs, summing to 55 min.", "r²SCAN DFPT permittivity and Born charges with their ground state (16 atoms, 60 k-points, further k-points of its own for the field's response): 94 s on 16 vCPUs (Intel Xeon).", "phono3py and FourPhonon, phonon Boltzmann transport with three-phonon scattering and randomly sampled four-phonon processes, after a fit of force constants to given forces (16 atoms, 455 three-phonon q-points): 4.4 min on 16 vCPUs (AMD EPYC).", "Together these used 16 vCPU-hours."]}}